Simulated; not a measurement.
{"formula": "MgTi4InC2", "space_group": "P-6m2", "property": "relaxed structure and formation energy", "method": {"name": "r²SCAN", "program": "dft", "known_error": "On alloys and other crystals with few anions or none in our tests, it missed measured formation enthalpies by 0.05 eV per atom and volumes by 1.5% on average. Its competing phases and elements may have used any of our builds. Put on one zero, their energies agreed within 0.13 meV per atom in nine of ten, but about one magnetic run in fifty ended in another state."}, "notes": ["A learned potential took the relaxation's first steps, and DFT finished it. No distortion of lower symmetry was looked for, except any that an order of spins or orbitals brings, so the crystal may be unstable against one.", "The hull is built from a list of measured and predicted phases of these elements, in the same method. Most of those were relaxed by a learned potential and then loosely by DFT, which in a few left the potential's cell as it was.", "In our tests the cohesive energies of 22 transition metals missed by 0.4 eV per atom on average, and a compound carries its elements' errors in proportion.", "The states at the Fermi level are averaged over about 0.1 eV.", "A label such as Ti1 counts that element's sites, in the structure's order.", "Our list of phases has no other structure of this formula, so none was compared."], "structure": {"cell": {"a": 3.111, "c": 14.558}, "sites": [["Mg", "1a", 0, 0, 0], ["Ti", "2g", 0, 0, 0.3327], ["Ti", "2h", "1/3", "2/3", 0.1793], ["In", "1d", "1/3", "2/3", 0.5], ["C", "2i", "2/3", "1/3", 0.2562]], "relaxed_in": "r²SCAN", "before_relaxation": {"source": "a calculated one from the Open Quantum Materials Database", "space_group": "P-6m2", "cell": {"a": 3.124, "c": 14.542}, "sites": [["Mg", "1a", 0, 0, 0], ["Ti", "2g", 0, 0, 0.332], ["Ti", "2h", "1/3", "2/3", 0.1781], ["In", "1d", "1/3", "2/3", 0.5], ["C", "2i", "2/3", "1/3", 0.2552]]}}, "values": {"formation_energy_eV_per_atom": -0.662, "energy_above_hull_meV_per_atom": 21, "cohesive_energy_eV_per_atom": 5.42, "band_gap_eV": 0.0, "states_at_fermi_level_per_eV_per_atom": 0.45, "unenhanced_sommerfeld_coefficient_mJ_per_K2_per_mol_of_atoms": 1.07, "density_g_per_cm3": 4.82, "volume_Å3_per_atom": 15.26, "magnetic_order": "none", "dimensions_of_bonding": 3, "is_polar": false, "nearest_neighbours_Å": {"Ti–C": 2.11, "Ti–In": 3.03, "Mg–Mg": 3.11}, "neighbours": {"Mg": "6 Mg at 3.11 Å and 6 Ti at 3.17 Å [anticuboctahedron]", "Ti1": "3 C at 2.11 Å, 9 Ti (3 at 2.87 and 6 at 3.11 Å) and 3 In at 3.03 Å", "Ti2": "3 C at 2.12 Å, 9 Ti (3 at 2.87 and 6 at 3.11 Å) and 3 Mg at 3.17 Å", "In": "6 Ti at 3.03 Å and 6 In at 3.11 Å [anticuboctahedron]", "C": "6 Ti (3 at 2.11 and 3 at 2.12 Å) [CTi₆ octahedron, angles 85 to 95°]"}, "lowest_mixture_of_other_formulas": [{"formula": "Ti3C2", "space_group": "Fddd", "share_of_atoms": 0.312, "formation_energy_eV_per_atom": -0.903, "structure_is_from": "Alexandria"}, {"formula": "Ti3InC", "space_group": "Pm-3m", "share_of_atoms": 0.312, "formation_energy_eV_per_atom": -0.645, "structure_is_from": "the Materials Project"}, {"formula": "Ti2InC", "space_group": "P6_3/mmc", "share_of_atoms": 0.25, "formation_energy_eV_per_atom": -0.794, "structure_is_from": "the Materials Project"}, {"formula": "Mg", "share_of_atoms": 0.125}], "energy_above_that_mixture_meV_per_atom": 21}, "notes_on_the_results": {"notes": ["Through its 3 C, each Ti shares edges with 3 Ti, and corners with 9 Ti (Ti–C–Ti 95 to 180°). That count leaves out Mg and In.", "The formation energy is relative to hcp Mg, ω-Ti (lower in r²SCAN than its usual form), tetragonal In and graphite.", "No lower state came from starting with parallel or opposed spins."]}, "run_times": {"relaxation_and_ground_state": ["The learned potential PET-MAD, first guess at the structure, which DFT may not use (8 atoms): 14 s on 4 vCPUs (AMD EPYC).", "r²SCAN single point, 11 runs: from 8 s (8 atoms, 363 k-points, light settings) to 34 s (16 atoms, 242 k-points, spin-polarised, light settings) on 4 vCPUs (AMD EPYC), summing to 2.8 min.", "r²SCAN single point, 2 runs (16 atoms, spin-polarised, light settings): 18 s (216 k-points) and 22 s (288 k-points) on 16 vCPUs (AMD EPYC).", "r²SCAN relaxation (8 atoms, 432 k-points, 6 steps): 26 s on 4 vCPUs (AMD EPYC).", "r²SCAN single point with band energies (8 atoms, 507 k-points, bands at 164 k-points): 21 s on 4 vCPUs (AMD EPYC).", "Together these used 26 vCPU-minutes."]}}